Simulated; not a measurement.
{"formula": "Rb3LiV2F9", "space_group": "C2/m", "property": "magnetic ground state among collinear orders", "method": {"name": "r²SCAN+U (U = 1 eV on V)", "program": "dft", "known_error": "On oxides and halides with a U in our tests, it told rightly whether a magnet has a net moment or is an antiferromagnet in 158 of 184, missed measured ordered moments by 0.3 μB on average, and gave an order to 10 of 11 that really have none. Its competing phases and elements may have used any of our builds. Put on one zero, their energies agreed within 0.13 meV per atom in nine of ten, but about one magnetic run in fifty ended in another state."}, "notes": ["The moments are spins alone, and a site's is that within a sphere whose radius is about 0.4 of its atom's shortest bond.", "With a U, an order of the d orbitals can distort a crystal far more than it really does."], "caution": "Some of these results are doubtful; see the notes after them.", "values": {"magnetic_order": "antiferromagnetic", "kind_of_order_is_decided_in_this_method": true, "net_moment_μB_per_formula_unit": 0.0, "site_moments_μB": {"V": [1.88, -1.88]}, "list_of_orders": [{"order": "the ground state's order (spins opposed in none of the V–V pairs at 4.08 Å, half at 4.14 Å, 4/7 at 5.82 Å, all at 5.86 Å and all at 7.14 Å)", "energy_meV_per_magnetic_atom": -2.7}, {"order": "spins opposed in none of the V–V pairs at 4.08 Å, half at 4.14 Å, 3/7 at 5.82 Å, all at 5.86 Å and 3/5 at 7.14 Å", "energy_meV_per_magnetic_atom": -2.3}, {"order": "spins opposed in none of the V–V pairs at 4.08 Å, all at 4.14 Å, 5/7 at 5.82 Å, none at 5.86 Å and 2/5 at 7.14 Å", "energy_meV_per_magnetic_atom": -1.4}, {"order": "spins opposed in none of the V–V pairs at 4.08 Å, all at 4.14 Å, 6/7 at 5.82 Å, none at 5.86 Å and none at 7.14 Å", "energy_meV_per_magnetic_atom": -1.0}, {"order": "parallel spins", "energy_meV_per_magnetic_atom": 0}, {"order": "spins opposed in all of the V–V pairs at 4.08 Å, all at 4.14 Å, none at 5.82 Å, none at 5.86 Å and all at 7.14 Å", "energy_meV_per_magnetic_atom": 49}]}, "structure": {"cell": {"a": 10.141, "b": 5.786, "c": 7.149, "beta": 90.87}, "sites": [["Rb", "2a", 0, 0, 0], ["Rb", "4i", 0.3338, 0, 0.6532], ["Li", "2c", 0, 0, 0.5], ["V", "4i", 0.333, 0, 0.167], ["F", "2b", 0, 0.5, 0], ["F", "4e", 0.25, 0.25, 0], ["F", "4i", 0.1702, 0, 0.3239], ["F", "8j", 0.0864, 0.257, 0.6766]], "relaxed_in": "r²SCAN+U (U = 1 eV on V)", "starting_structure": "a calculated one from the Alexandria database"}, "ground_state": {"method": "r²SCAN+U", "program": "dft", "energy_above_hull_meV_per_atom": 12}, "notes_on_the_results": {"notes": ["By their coarse meshes of k-points, the list's energies can be several meV off.", "The crystal's relaxation began in space group P-3m1 with 15 atoms in the primitive cell, and didn't keep that symmetry.", "Spins are parallel out to 4.10 Å, and opposed in all of the V–V pairs at 4.17 Å and in none at 5.79 Å. The pairs that F bridges at over 140° are V–F–V at 4.10 Å (180°), all parallel; and V–F–V at 4.17 Å (180°), all opposed.", "This is the lowest state found from 16 collinear starts. The list's distances and energies, per V, are from rougher runs with fewer k-points, on the structure to which parallel spins first relaxed. With the two compared states relaxed and with the full k-points, this state lies 4.9 meV per V below parallel spins. The list leaves out further states, from −1.0 up.", "Parallel spins gain 5.3 meV per V by a distortion that changes the crystal's symmetry, to which an opposed order led, and the comparison allows for that.", "The electrons with a U may settle in several states, and this is the lowest that a search found in this cell. The orbitals with a U have less symmetry than the starting structure, and the atoms were free to follow. A run that starts from free atoms' orbitals, with high parallel spins, ends instead in another metallic state. That lies 10 meV per atom above the lowest state that a search of the orbitals finds, with both on a starting guess that a learned potential had relaxed and DFT hadn't.", "The ground state's Fermi level lies about 0.3 eV above a gap of about 0.4 eV, with 2 electrons between them for every 30 atoms, and about 0.2 eV below a gap of about 2.4 eV, with 2 holes between them for every 30 atoms.", "The crystal comes out as a metal with its U, which suits insulators: a U favours moments, and an order of charges or orbitals that would open a gap can be missed."]}}